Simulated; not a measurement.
{"step": "BHI2* → BHI* + I*", "face": "Mo(111)", "about": "Part of a network of reactions for the thermal atomic layer deposition of Mo on itself. The slab was cut from the crystal at rev-vdW-DF2's lattice (a = 3.149 Å), and is 9.7 Å thick, with its lowest 50% of atoms held. In rev-vdW-DF2 its surface energy is 8% above that of the lowest face that was tried, (110). In rev-vdW-DF2's tests of this slab with Cl, CO and an adatom, a finer k-mesh than the energies' moved an energy of adsorption by up to 0.03 eV (1.5%), a wider cell (where the site was the same) by 0.010 eV (0.6%), and more held layers by 0.06 eV (3.7%), where the percentages are of those energies' mean size.", "method": "Plane-wave PAW DFT in our DFT code. rev-vdW-DF2 made the structures and vibrations, from starts that learned potentials proposed, and r²SCAN+rVV10, optB88-vdW and RPBE are single points on those structures. optB88-vdW is close kin to rev-vdW-DF2, so their agreement shows little, and RPBE has no dispersion, so it binds large fragments too weakly. A star marks what is adsorbed. Each fragment is alone in its cell on a clean face, where a film that grows is crowded and rough. Energies are electronic, with no zero-point energy unless they say so. The slab is Mo84, with its lowest 42 atoms held, in a cell of 1.20 nm² by 27.5 Å, with a dipole correction. Its k-mesh is 2×2 shifted for structures and 3×3 shifted for energies, which are extrapolated from a Gaussian smearing of 0.2 eV. Each energy had a search for lower electronic states. rev-vdW-DF2's also tested for a magnet, and the other methods have spin only where it found one. Wavenumbers are with the slab held still, so by the reduced mass the stretch of a bond to one of its atoms is too low, by up to about half where that atom is much the lighter. Reactants and products are each at their lowest found, and apart, from runs that aren't among those timed here. Free molecules and solids were relaxed in rev-vdW-DF2 too, in cells and meshes of their own, and each method has one cutoff for them and the slab. Atoms count as bonded within 1.22 times the sum of their covalent radii plus 0.1 Å, and hollows of different stacking aren't told apart.", "search": "The learned potential PET-MAD began 18 scans and 40 guesses with the bonds half made, and refined the lowest, which it also tried at 24 other places. Another learned potential climbed from 32 copies of the lowest tops. DFT tried 1 of the lowest paths, and a lower one may exist. Moves between sites and conformers are taken to be faster than the step. One calculator jumped between all these structures, which is the likely cause of any warning on its trajectory's energy.", "known_errors": ["Against 15 barriers of small molecules on Ru, Rh, Ir and NiAl, derived from measurements (three are those of functionals that match molecular beams, one of them RPBE), the mean absolute error was 0.41 eV (46% of the mean size) in rev-vdW-DF2, 0.50 (55%) in r²SCAN+rVV10, 0.35 (39%) in optB88-vdW and 0.16 (18%) in RPBE. On average rev-vdW-DF2 put the 7 from the gas 0.56 eV (77%) too low, the 5 splittings on the surface 0.29 eV (31%) too low and the 3 recombinations 0.28 eV (22%) too high. In rev-vdW-DF2, 29 differences between them of over 0.2 eV (0.87 on average) were 58% off, and 86% had the right sign. So rev-vdW-DF2 missed our pass mark (0.2 eV and 25%, with differences under 50% off and 85% right in sign). RPBE met it. Trends between faces are barely tested. No measured case had a halogen, a precursor or a large ligand, or was on Mo or a silicide.", "A random 162 steps were searched again on PET-MAD alone, about three times as hard and from another seed. In rev-vdW-DF2 its top was over 0.1 eV lower (about 14% of a typical barrier) in 24, and that much higher in 11. Only 10 of the lower ones were converged saddles that lead to the products, and those were at most 0.5 eV lower.", "As a test of the program alone, VASP made r²SCAN+rVV10 single points on the same structures for 1099 steps of smaller fragments without spin. Its barriers differed from our DFT code's by a mean 0.004 eV (0.6% of their mean size), and by at most 0.03."], "outcome": "The top is a saddle that was converged on DFT's forces, with a negative curvature along its mode. DFT relaxations from its two sides gave the structures before and after it. Those could stop at 0.05 eV/Å, so either may be a shelf and no true minimum. The saddle's mode hardly changes the reacting I–B distance, so it's mainly another motion, such as a turn, a slide or an approach to the slab.", "top_above_the_reactants_eV": {"rev-vdW-DF2": 0.03, "r²SCAN+rVV10": 0.02, "optB88-vdW": 0.02, "RPBE": 0.04, "range": "0.02 eV, of values near zero (0.01 eV without RPBE)"}, "top_above_the_free_molecule_eV": {"rev-vdW-DF2": -1.21, "r²SCAN+rVV10": -1.5, "optB88-vdW": -1.22, "RPBE": -0.23, "range": "1.27 eV, 122% of their mean size (0.29 eV without RPBE)", "signs": "agree"}, "rates": {"about": "By transition-state theory, at kT/h over the highest in free energy of the top and the two sides, with no tunnelling, diffusion or count of equivalent paths. Where two fragments meet, a constant is per site, and is to be multiplied by both coverages. The adsorbate's atoms vibrate harmonically on a rigid slab, with imaginary modes and those under 50 cm⁻¹ raised to that, which understates the entropy of what is loosely bound.", "°C": [200, 300, 400], "forward": {"rev-vdW-DF2_zero_point_change_to_the_top_eV": -0.01, "rev-vdW-DF2_prefactor_over_the_top_at_300_°C_per_s": "2.3e+12", "log10_rate_constant_per_s": {"rev-vdW-DF2": [12.2, 12.2, 12.2], "r²SCAN+rVV10": [12.2, 12.3, 12.3], "optB88-vdW": [12.2, 12.2, 12.3], "RPBE": [12.0, 12.1, 12.1], "range": [0.2, 0.2, 0.2], "range_without_RPBE": [0.0, 0.1, 0.1]}}, "from_the_gas": {"about": "Of an ideal gas that is trapped at every collision, and then either leaves or takes this step, on 15 sites a nm².", "collisions_per_site_and_s_at_10_Pa": [5000.0, 4500.0, 4200.0], "log10_chance_per_collision": {"rev-vdW-DF2": [0.0, 0.0, 0.0], "r²SCAN+rVV10": [0.0, 0.0, 0.0], "optB88-vdW": [0.0, 0.0, 0.0], "RPBE": [-2.3, -2.5, -2.7], "range": [2.3, 2.5, 2.7], "range_without_RPBE": [0.0, 0.0, 0.0]}}}, "in_rev-vdW-DF2": {"apart": {"BHI2*": "I to 3 Mo; I to 1 Mo", "I*": "I to 3 Mo"}, "along_the_path": {"before": {"eV_against_the_top_on_the_structures_mesh": -0.03, "parting_I1–B2_Å": 2.18, "bonded": "I to 3 Mo; I to 1 Mo"}, "top": {"eV_against_the_top_on_the_structures_mesh": 0.0, "parting_I1–B2_Å": 2.19, "bonded": "I to 3 Mo; I to 1 Mo"}, "after": {"eV_against_the_top_on_the_structures_mesh": -4.78, "parting_I1–B2_Å": 4.01, "bonded": "I to 3 Mo (×2); B to 4 Mo; H to 1 Mo"}}, "at_the_top": {"bonds_to_the_slab_Å": {"I1–Mo(s)": [2.95, 3.0, 3.02], "I4–Mo(s)": [2.89]}, "own_bonds_Å": {"I1–B2": 2.19, "B2–H3": 1.19, "B2–I4": 2.14}, "bader_charge_e": -0.28, "bader_charges_e": {"I1": -0.27, "B2": 0.82, "H3": -0.57, "I4": -0.26}, "work_function_eV": {"clean": 4.27, "with_it": 4.0}, "d_band_centre_of_the_bonded_atoms_when_clean_eV": -0.12, "moment_of_the_cell_μB": 0.32, "largest_move_of_a_slab_atom_Å": 0.09, "wavenumbers_cm-1": "88i 15 30 61 77 81 118 350 426 575 844 2627", "structure_Å": "I1 0.00 0.00 1.99; B2 1.05 1.32 3.39; H3 0.53 1.56 4.43; I4 2.92 2.19 2.83; Mo(s) 0.83 0.93 -0.67; Mo(s) -1.76 1.43 0.03; Mo(s) 1.68 -1.55 0.03; Mo(s) 2.55 2.92 0.06"}}, "notes": ["BHI* has no energy, as it relaxed to BH* + I*.", "Past the top further bonds part, to give BH* + 2 I*, so the path doesn't end at the equation's products, and any backward rate follows only from detailed balance.", "No barrier was sought between the gas and its adsorbed state."], "run_times": ["a search for a fragment's poses with the learned potential PET-MAD (88 atoms): 837 s on 16 vCPUs (AMD EPYC).", "a search for a step's saddles with the learned potential PET-MAD (88 atoms): 1,329 s on 16 vCPUs (Intel Xeon).", "rev-vdW-DF2 search for a saddle and its ends in our DFT code, with the learned potential PET-MAD choosing the steps, 2 runs (88 atoms): 1,061 to 1,136 s each on 16 vCPUs (AMD EPYC).", "rev-vdW-DF2 relaxation of a slab in our DFT code (84 atoms): 71 s on 16 vCPUs (Intel Xeon).", "rev-vdW-DF2 single point on a slab in our DFT code, with a search for lower electronic states, 3 runs (84 to 88 atoms): 73 to 1,585 s each on 16 vCPUs (AMD EPYC, Intel Xeon).", "r²SCAN+rVV10 single point on a slab in our DFT code, with a search for lower electronic states, 2 runs (84 to 88 atoms): 220 to 1,789 s each on 16 vCPUs (AMD EPYC, Intel Xeon).", "optB88-vdW single point on a slab in our DFT code, with a search for lower electronic states, 2 runs (84 to 88 atoms): 70 to 662 s each on 16 vCPUs (AMD EPYC).", "RPBE single point on a slab in our DFT code, with a search for lower electronic states, 2 runs (84 to 88 atoms): 80 to 345 s each on 16 vCPUs (AMD EPYC).", "searches for saddles and their ends with a learned potential, and not DFT (88 atoms): 43 s on one shared H100.", "rev-vdW-DF2 force constants of an adsorbate by finite differences in our DFT code (88 atoms): 860 s on 16 vCPUs (AMD EPYC)."]}